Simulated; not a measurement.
{"formula": "CoNb4S8", "space_group": "P6_3/mmc", "property": "plasma frequency and Fermi velocity", "method": {"name": "r²SCAN", "program": "The DFT code and BoltzTraP2 26.3.1", "known_error": "In our tests on 28 metals, its plasma frequencies missed the measured ones by 13% in the median and were mostly too high, most of all in the magnets Fe and FeSn, at 1.7 and 2.6 times the measured."}, "notes": ["BoltzTraP2 interpolated the bands from 429 irreducible k-points. The sums over the Fermi surface are at 300 K, without spin–orbit coupling. The plasma frequency is Drude's, unscreened. All electrons are taken to have one mean free path λ, which isn't calculated. Correlations that make electrons heavier are left out.", "These are the figures of the magnetic order that is given, and can change much with that order.", "The remaining notes are on the crystal's structure and ground state.", "Without a U, r²SCAN can turn an insulating sulfide or selenide with moments into a metal, as r²SCAN did GaV₄S₈ in our tests, though most such metals had no gap in HSE06 either.", "r²SCAN can give a metal moments that are too large, or that the real one lacks, and can choose the wrong order."], "values": {"plasma_frequency_eV": 1.53, "rms_fermi_velocity_1e5_m_per_s": 2.24, "resistivity_times_mean_free_path_1e-16_ohm_m2": 49.9, "lowest_plasma_frequency_eV": 0.91, "highest_plasma_frequency_eV": 1.76, "resistivity_times_mean_free_path_along_best_axis_1e-16_ohm_m2": 38.5, "resistivity_times_mean_free_path_along_worst_axis_1e-16_ohm_m2": 122}, "structure": {"cell": {"a": 6.693, "c": 11.975}, "sites": [["Co", "2a", 0, 0, 0], ["Nb", "2b", 0, 0, 0.25], ["Nb", "6h", 0.4929, 0.9858, 0.25], ["S", "4f", "1/3", "2/3", 0.1166], ["S", "12k", 0.1667, 0.3334, 0.621]], "relaxed_in": "r²SCAN", "starting_structure": "a calculated one from the Materials Project"}, "ground_state": {"method": "r²SCAN", "program": "dft", "energy_above_hull_meV_per_atom": 0, "magnetic_order": "antiferromagnetic"}, "notes_on_the_results": {"notes": ["The plasma frequency is 1.76 eV in the ab plane and 0.91 along c, with a root mean square of 1.53. On their own k-mesh, these sums have 0.32 states per eV and atom at the Fermi level.", "The resistivity times λ is 38.5 × 10⁻¹⁶ Ω m² in the ab plane and 122 along c, with a harmonic mean of 49.9."]}, "run_times": {"this_property": ["r²SCAN single point with band energies, 8 runs (26 atoms, 320 k-points, spin-polarised): from 37 s (bands at 28 k-points) to 1.9 min (bands at 320 k-points) on 16 vCPUs (AMD EPYC), summing to 11 min.", "BoltzTraP2, band interpolation and Boltzmann transport, 4 runs (26 atoms, 16 bands): from 3 s (28 irreducible k-points) to 5 s (429 irreducible k-points) on 4 vCPUs (AMD EPYC), summing to 16 s.", "Together these used 2.8 vCPU-hours."]}}